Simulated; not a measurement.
{"formula": "Na2TlInS4", "space_group": "P2/m", "property": "effective masses", "method": {"name": "r²SCAN without spin–orbit coupling or phonons, as the bare bands' conductivity masses, averaged over each edge's carriers at 300 K", "program": "The DFT code and BoltzTraP2 26.3.1", "known_error": "In our tests against HSE06 with spin–orbit coupling, r²SCAN's mean masses were 8% off for the electrons of 12 semiconductors and 13% off for the holes of nine, which were mostly too light."}, "notes": ["A carrier's mass is the harmonic mean over directions.", "The distance to the next band is the least at one k-point, among the states within 0.1 eV of the edge.", "Coordinates of k are in the reciprocal axes of the conventional cell."], "caution": "The crystal's structure or ground state is in some doubt; see the notes after the results.", "structure": {"cell": {"a": 6.715, "b": 3.869, "c": 7.025, "beta": 108.6}, "sites": [["Na", "1a", 0, 0, 0], ["Na", "1e", 0.5, 0.5, 0], ["Tl", "1f", 0, 0.5, 0.5], ["In", "1g", 0.5, 0, 0.5], ["S", "2m", 0.2487, 0, 0.7246], ["S", "2n", 0.2662, 0.5, 0.2771]], "relaxed_in": "r²SCAN", "starting_structure": "a calculated one from the Alexandria database"}, "values": {"electron_mass_mₑ": 0.4, "electron_masses_by_direction_mₑ": {"at 6° from a": 0.28, "along b": 0.41, "at 6° from the normal to the ab plane": 0.66}, "electron_density_of_states_mass_mₑ": 0.41, "effective_density_of_conduction_states_at_300_K_per_cm3": 6.7e+18, "conduction_bottom_at": "zone-boundary point k = (0.5, 0.5, −0.5)", "distance_to_the_next_conduction_band_eV": 1.16, "hole_mass_mₑ": 1.4, "hole_masses_by_direction_mₑ": {"along b": 0.78, "at 4° from a": 1.4, "at 4° from the normal to the ab plane": 9.9}, "hole_density_of_states_mass_mₑ": 6.5, "effective_density_of_valence_states_at_300_K_per_cm3": 4.2e+20, "valence_top_at": "near k = (0.32, 0, 0.21)", "distance_to_the_next_valence_band_eV": 0.0}, "ground_state": {"method": "r²SCAN", "program": "dft", "energy_above_hull_meV_per_atom": 6, "magnetic_order": "none"}, "notes_on_the_results": {"notes": ["The remaining notes are on the crystal's structure and ground state.", "Without spin–orbit coupling, a narrow gap in r²SCAN of a compound of Sb, Te, Hg or Tl can be too wide as well as too narrow."]}, "run_times": {"this_property": ["r²SCAN single point with band energies, 2 runs (8 atoms, 54 k-points): 7 s (bands at 1 k-point) and 25 s (bands at 91 k-points) on 4 vCPUs (Intel Xeon).", "r²SCAN single point with band energies, 4 runs (8 atoms, 54 k-points): from 3 s (bands at 320 k-points) to 9 s (bands at 262 k-points) on 16 vCPUs, summing to 21 s.", "BoltzTraP2, band interpolation and Boltzmann transport (8 atoms, 7 bands, 604 irreducible k-points): 12 s on 4 vCPUs (AMD EPYC).", "Together these used 8.5 vCPU-minutes."]}}